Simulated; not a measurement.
{"formula": "SrYMg2Au4", "space_group": "R-3m", "property": "electric field gradients and quadrupole couplings", "method": {"name": "r²SCAN", "program": "dft", "known_error": "These runs use's own PAW data, which differ from the ground state's."}, "notes": ["The gradients are for atoms at rest. Vzz is the tensor's principal value of largest size. A coupling is the size of eQVzz/h, for the isotope's tabulated quadrupole moment Q (Stone, IAEA, INDC(NDS)-0833, 2021). A site's number counts its element's sites in the structure's order.", "Spin–orbit coupling is left out, which can move the gradients at and beside Au. In our tests it moved some heavy elements' by next to nothing, and Bi's in Bi₂Se₃ by over half."], "caution": "Some of these results are doubtful; see the notes after them.", "structure": {"cell": {"a": 4.674, "c": 28.902}, "sites": [["Sr", "3a", 0, 0, 0], ["Y", "3b", 0, 0, 0.5], ["Mg", "6c", 0, 0, 0.2432], ["Au", "6c", 0, 0, 0.1147], ["Au", "6c", 0, 0, 0.3989]], "relaxed_in": "r²SCAN", "starting_structure": "a calculated one from the Alexandria database"}, "values": {"sites": {"Sr": {"Vzz_1e21_V_per_m2": -3.3, "asymmetry": 0.0, "isotope": "87Sr", "quadrupole_coupling_size_MHz": 24.4, "highest_NQR_line_MHz": 4.06}, "Y": {"Vzz_1e21_V_per_m2": -3.75, "asymmetry": 0.0}, "Mg": {"Vzz_1e21_V_per_m2": 2.26, "asymmetry": 0.0, "isotope": "25Mg", "quadrupole_coupling_size_MHz": 10.9, "highest_NQR_line_MHz": 3.26}, "Au1": {"Vzz_1e21_V_per_m2": 13.2, "asymmetry": 0.0, "Vzz_axis": "along c", "isotope": "197Au", "quadrupole_coupling_size_MHz": 174, "highest_NQR_line_MHz": 87.0}, "Au2": {"Vzz_1e21_V_per_m2": 21.0, "asymmetry": 0.0, "Vzz_axis": "along c (towards a neighbouring Y)", "isotope": "197Au", "quadrupole_coupling_size_MHz": 277, "highest_NQR_line_MHz": 139}}}, "ground_state": {"method": "r²SCAN", "program": "dft", "energy_above_hull_meV_per_atom": 42, "magnetic_order": "none"}, "notes_on_the_results": {"notes": ["By Löwdin's projections in the DFT code, Au1's d orbitals hold 9.73 electrons, and dxy + dx²−y² − (dxz + dyz)/2 − dz² is −0.01, with z along the axis of Vzz; Au2's d orbitals hold 9.74 electrons, and dxy + dx²−y² − (dxz + dyz)/2 − dz² is +0.02, with z along the axis of Vzz. These counts move charge from anions to cations, so they compare only between sites with like neighbours, and to about 0.03 electron. A positive imbalance makes Vzz more positive, but uneven p orbitals, which aren't counted, often outweigh it.", "The gradient at Au1 and Au2 is less sure than the known error says. Those of linear gold(I) were 11 to 38% too small, and those of square-planar gold(III) up to 1.9 mm/s off, most of all where the measured one is near zero.", "At Sr, Y and Mg, a coarser mesh of k-points may change the gradient by up to a quarter, or by 0.04 × 10²¹ V/m² where it is small."]}, "run_times": {"this_property": ["r²SCAN single point with electric field gradients (8 atoms, 2,700 k-points): 2.3 min on 4 vCPUs (Intel Xeon).", "r²SCAN single point with electric field gradients on a coarser k-mesh as a check (8 atoms, 1,323 k-points): 37 s on 4 vCPUs (Intel Xeon).", "r²SCAN single point (8 atoms, 578 k-points): 50 s on 4 vCPUs (Intel Xeon).", "Together these used 15 vCPU-minutes."]}}